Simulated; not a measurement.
{"formula": "W2MnB2", "space_group": "Immm", "property": "Bader charges", "method": {"name": "r²SCAN, with Bader's analysis of the density", "program": "our DFT code", "known_error": "In our tests on over 100 crystals, our DFT code's and VASP's mean charges of an element differed by 0.01 e in the median, and by about 0.3 e at most, in perchlorates, where our DFT code's match a calculation with all the electrons."}, "notes": ["A Bader charge is not an oxidation state: in a salt it's usually smaller, and in an alloy it also counts how the atoms share the space.", "Our own script averages the atoms' charges, and gives any maximum of the density on a bond between two like atoms of a non-metal or metalloid to those atoms.", "Electrons between the atoms, as in an electride, count as an atom's unless the density has a maximum there.", "The values leave out spin–orbit coupling.", "The remaining notes are on the crystal's structure and ground state.", "r²SCAN can give a metal moments that are too large, or that the real one lacks, and can choose the wrong order."], "values": {"mean_charges_e": {"W": 0.79, "Mn": 0.31, "B": -0.94}, "mean_basin_volumes_Å3": {"W": 13.2, "Mn": 9.4, "B": 8.4}}, "structure": {"cell": {"a": 3.163, "b": 4.692, "c": 7.083}, "sites": [["W", "4i", 0, 0, 0.2957], ["Mn", "2b", 0, 0.5, 0.5], ["B", "4g", 0, 0.3053, 0]], "relaxed_in": "r²SCAN", "starting_structure": "a calculated one from the Alexandria database"}, "ground_state": {"method": "r²SCAN", "program": "our DFT code", "energy_above_hull_meV_per_atom": 50, "magnetic_order": "ferromagnetic"}, "notes_on_the_results": {"notes": ["The remaining notes are on the crystal's structure and ground state.", "The crystal lies 50 meV per atom above another structure of this formula, a measured one (COD 1510759) in space group P4/mbm."]}, "run_times": {"this_property": ["Our DFT code, r²SCAN single point with Bader charges (5 atoms, 2,048 k-points, spin-polarised): 1.8 min on 4 vCPUs (Intel Xeon)."]}}